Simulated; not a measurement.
{"formula": "CaMg3(CO3)4", "space_group": "R32", "property": "surface energy and band edges", "of": {"face": "(0 1 -1 2)", "termination": "half a plane of O, with MgC at 0.48 Å, half a plane of O at 0.58 Å and O at 0.83 Å beneath it as cut"}, "method": {"name": "r²SCAN on a slab, with HSE06 for the band edges that are marked so", "program": "dft", "known_error": "In our tests on ten faces, ionisation energies were on average 0.4 eV off in HSE06 and 0.8 in r²SCAN, and up to 1.1 and 1.7 too low (MgO), and seven faces' affinities 0.3 and 0.4 eV off on average, and up to 0.9 and 1.2; the surface energy is untested."}, "notes": ["The band edges are the crystal's own, and leave out the face's states in the gap.", "The cut isn't flat, but goes round some atoms.", "The cut breaks 10.4 Mg–O (2.03 to 2.10 Å) and 3.5 Ca–O (2.40 Å) bonds per nm², for the two new faces together.", "The slab is bare and stoichiometric. A learned potential (PET-OMat) chose its cut and starting positions, from which r²SCAN relaxed it, with its middle held. A reconstruction may have been missed.", "The remaining notes are on the crystal's structure and ground state.", "The gap in r²SCAN is typically 20 to 30% too narrow, by our tests."], "caution": "Some of these results are doubtful; see the notes after them.", "values": {"surface_energy_J_per_m2": 0.79, "ionisation_energy_eV": 6.65, "electron_affinity_eV": 0.97, "ionisation_energy_hse06_eV": 7.6, "electron_affinity_hse06_eV": 0.57, "gap_at_face_eV": 5.1, "filled_surface_states_above_valence_top_eV": 0.39, "empty_surface_states_below_conduction_bottom_eV": 0.19, "tensile_surface_stress_averaged_over_directions_N_per_m": 1.1, "outer_atoms_move_out_from_slab_middle_A": {"O": -0.28}}, "structure": {"cell": {"a": 9.507, "c": 7.773}, "sites": [["Ca", "3a", 0, 0, 0], ["Mg", "9d", 0.5438, 0, 0], ["C", "3b", 0, 0, 0.5], ["C", "9e", 0.4553, 0, 0.5], ["O", "9e", 0.5909, 0, 0.5], ["O", "9e", 0.8649, 0, 0.5], ["O", "18f", 0.0106, 0.2088, 0.1826]], "relaxed_in": "r²SCAN", "starting_structure": "a measured one from the Crystallography Open Database", "slab": {"atoms": 100, "thickness_A": 17.6, "surface_cell": {"a": 6.07, "b": 9.51, "gamma": 90.0}}}, "ground_state": {"method": "r²SCAN", "program": "dft", "energy_above_hull_meV_per_atom": 5, "magnetic_order": "none"}, "notes_on_the_results": {"notes": ["The lowest of the face's empty states lies only 1.16 eV under the vacuum level, and so may reach well outside the face."]}, "run_times": {"this_property": ["The learned potential PET-OMat, first guess at the structure, which DFT may not use (20 atoms): 13 s on 4 vCPUs (AMD EPYC).", "The learned potential PET-OMat, screening and relaxations of candidate slabs, 3 runs (at most 128 atoms): from 4.8 min (1 face) to 17 min (12 faces) on 16 vCPUs (AMD EPYC), summing to 28 min.", "r²SCAN single point, 13 runs (cell with vacuum): from 18 s (100 atoms, 2 k-points) to 2.1 min (160 atoms, 8 k-points) on 16 vCPUs (AMD EPYC), summing to 13 min.", "r²SCAN single point, 5 runs: from 19 s (20 atoms, 80 k-points) to 98 s (60 atoms, 4 k-points, cell with vacuum) on 4 vCPUs (AMD EPYC), summing to 3.5 min.", "r²SCAN relaxation in a fixed cell, 8 runs (cell with vacuum): from 23 s (40 atoms, 9 k-points, 5 steps) to 2.5 min (160 atoms, 6 k-points, 6 steps) on 16 vCPUs (AMD EPYC), summing to 9.6 min.", "r²SCAN single point with band energies, 4 runs (cell with vacuum): from 61 s (60 atoms, 16 k-points, bands at 20 k-points) to 4.8 min (160 atoms, 8 k-points, bands at 17 k-points) on 16 vCPUs (AMD EPYC), summing to 12 min.", "r²SCAN single point with band energies, 2 runs (20 atoms, bands at 1 k-point): 10 s (3×3×3 k-mesh) and 13 s (54 k-points) on 4 vCPUs (AMD EPYC).", "HSE06 single point with band energies (20 atoms, 3×3×3 k-mesh, bands at 4 k-points): 28 s on 16 vCPUs (AMD EPYC).", "HSE06 single point, 4 runs (cell with vacuum): from 4.2 min (40 atoms, 4 k-points) to 32 min (100 atoms, 2 k-points) on 16 vCPUs (AMD EPYC), summing to 63 min.", "Together these used 34 vCPU-hours.", "These runs were for 4 cuts of its faces together."]}}